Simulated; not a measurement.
{"formula": "Ga4Al5", "space_group": "Cmmm", "property": "surface energy and work function", "of": {"face": "(1 0 0)", "termination": "Ga2Al, with 3 Al at 1.45 Å beneath it as cut"}, "method": {"name": "r²SCAN on a slab", "program": "dft", "known_error": "In our r²SCAN tests, work functions were 0.2 eV too low on average and up to 0.7 (37 faces of 16 crystals), and five elements' mean surface energies within 21% of measurement; compounds' are untested."}, "notes": ["The surface stress is rough: in our test on one face of a metal, it went from 0.8 to 1.9 N/m with the mesh and the thickness.", "The cut breaks 34.2 Ga–Al (2.81 to 2.88 Å), 5.7 Al–Al (2.92 Å) and 5.7 Ga–Ga (2.74 Å) bonds per nm², for the two new faces together.", "The slab is bare and stoichiometric. A learned potential (PET-OMat) chose its cut and starting positions, from which r²SCAN relaxed it. A reconstruction may have been missed, and no other thickness was tried."], "values": {"surface_energy_J_per_m2": 0.7, "work_function_eV": 4.25, "tensile_surface_stress_averaged_over_directions_N_per_m": 1.3, "outer_atoms_move_out_from_slab_middle_A": {"Al": -0.02, "Ga": -0.12}}, "structure": {"cell": {"a": 8.683, "b": 12.533, "c": 2.8}, "sites": [["Ga", "8p", 0.1684, 0.3435, 0], ["Al", "2c", 0.5, 0, 0.5], ["Al", "4h", 0.1643, 0, 0.5], ["Al", "4i", 0, 0.1588, 0]], "relaxed_in": "r²SCAN", "starting_structure": "a calculated one from the Alexandria database", "slab": {"atoms": 27, "thickness_A": 13.0, "surface_cell": {"a": 2.8, "b": 12.53, "gamma": 90.0}}}, "ground_state": {"method": "r²SCAN", "program": "dft", "energy_above_hull_meV_per_atom": 74, "magnetic_order": "none"}, "notes_on_the_results": {"notes": ["The remaining notes are on the crystal's structure and ground state.", "The crystal's relaxation began in space group C2/m with 9 atoms in the primitive cell, and ended within 0.03 Å of the higher symmetry of space group Cmmm."]}, "run_times": {"this_property": ["The learned potential PET-OMat, first guess at the structure, which DFT may not use (9 atoms): 7 s on 4 vCPUs (AMD EPYC).", "The learned potential PET-OMat, screening and relaxations of candidate slabs, 3 runs (at most 112 atoms): from 43 s (1 face) to 5.3 min (13 faces) on 16 vCPUs (AMD EPYC), summing to 6.8 min.", "r²SCAN relaxation in a fixed cell, 4 runs (cell with vacuum, 4 steps): from 12 s (18 atoms, 65 k-points) to 33 s (27 atoms, 65 k-points) on 16 vCPUs (Intel Xeon), summing to 84 s.", "r²SCAN single point, 7 runs: from 9 s (9 atoms, 1,500 k-points) to 47 s (27 atoms, 100 k-points, cell with vacuum) on 16 vCPUs, summing to 3.0 min.", "Together these used 3.0 vCPU-hours.", "These runs were for 4 cuts of its faces together."]}}